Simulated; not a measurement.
{"title": "Infrared bands before and after a step. Dissociative adsorption, on bare wurtzite ZnO(10-10): HfCl₄ dissociates at its bond to Cl", "sort": "dissociative adsorption", "process": "Steps of this sort occur in chemical vapour and atomic layer deposition. These molecules and this surface are one of many combinations that were calculated for comparison, and need not be a working process.", "equation": "HfCl₄ → HfCl₃* + Cl*", "notation": "A star marks what is bound to the surface.", "surface": "bare wurtzite ZnO(10-10)", "molecules": ["HfCl₄, hafnium tetrachloride"], "series": [{"series": "on several surfaces: HfCl₄ dissociates at its bond to Cl", "what_changes": "the surface", "here": "bare wurtzite ZnO(10-10)"}, {"series": "on bare wurtzite ZnO(10-10): MCl₄ dissociates at its bond to Cl", "what_changes": "the central atom M", "here": "Hf"}, {"series": "on bare wurtzite ZnO(10-10): HfL₄ dissociates at its bond to L", "what_changes": "the ligand L", "here": "Cl"}, {"series": "on bare wurtzite ZnO(10-10): HfCl₄ loses one Cl after another, the first as it arrives from the gas", "what_changes": "the number of ligands already lost", "here": 0}], "method": {"structures": "The slab was cut from the bulk crystal, with 4 bilayers, of which the lowest 2 are held. Its back is bare and relaxed. The cell has r²SCAN+rVV10's own lattice constants. A learned potential (or in a few steps a rule) proposed the step's product, and r²SCAN+rVV10 in our DFT code relaxed it and the surface before the step. Lower forms may exist. The periodic cell is 12.90 by 10.39 Å at 90°, with about 10 Å of vacuum along z. For this record each method relaxed all but the 64 held atoms again, in that same cell, by our quasi-Newton optimiser on VASP's forces, to 0.015 eV/Å unless a doubt says otherwise.", "dft": "Plane-wave PAW DFT in VASP 6.6.1, with a cutoff of 520 eV, the Γ point alone, Gaussian smearing of 0.01 eV, a dipole correction, and no spin unless a note says so. A value is r²SCAN+rVV10's unless it names another method.", "vibrations": "Each method's force constants are from central differences of its forces, at ±0.03 Å, or ±0.015 Å for an H on C, N, O, F or another H. Only the atoms whose positions are listed move: the added and the reacting groups, some other groups whose bond to H the step stretches, shortens or turns, and some of the atoms that hold them. The others are held in place, and atoms that a translation of the slab relates share their constants.", "bands": "A band gathers nearby modes with one assignment, and gives their summed intensity and their mean wavenumber, weighted by the intensities of r²SCAN+rVV10's modes. Another method's modes, and those with every moving H replaced by D, are matched by overlap, and left out where that is poor. Modes under 300 cm⁻¹ aren't given, nor the slab's own, nor most that are dark because like groups move out of phase. A band's coupling is the kinetic energy that the held neighbours would have as free masses, as a share of its own. It's stated from 4%, where the band is less sure, and the band is left out from 8%, or from 30% for a ligand's own motion. Some that are given still lie among the slab's own phonons, and would mix with them.", "assignments": "Our code makes the assignments, by each bond's share of the potential energy and the bends' kinetic energies. Shares are rough for bends, and for bonds in a ring or a bridge, so a name with a share under half is unsure too. “On” lists a group's bonded neighbours, and a dash says nothing of a bond's order. Symmetric and antisymmetric compare a bridge's bonds to like atoms, and otherwise the like bonds of the atom that is named first. A force constant is the Cartesian one between the bond's two atoms, along the bond, and not a valence one.", "intensities": "An intensity is the usual double-harmonic one, per mole of cells, for only the named directions of the field. The normal one is from the slope of the whole cell's dipole, so it includes the slab's screening, and is that for a field in the vacuum. The in-plane one sums both directions, from PBEsol's Born charges by perturbation theory, with no dipole correction. These are rough on so few k-points, and what their sum misses zero by is taken off the slab's own heavy atoms. "}, "known_errors": ["Against 27 measured bands of groups on oxides and nitrides, mostly as powders or films, r²SCAN+rVV10's wavenumbers (with anharmonicity for stretches of H, and otherwise harmonic) are a median 1.5% off, or 27 cm⁻¹, with 11 too high. 25 are within 6%, and the worst is 9% off. Of 24 differences of 20 cm⁻¹ or more between like bands, 19 have the right sign, and their median error is 60%. 2 more measured bands couldn't be matched with a calculated one. 1 hadn't finished, and couldn't turn the verdict. That missed our marks, which were a median of 2.5%, nine in ten within 6%, four signs in five, and differences to 50%.", "Intensities weren't checked on surfaces. In 21 measured bands of 8 small gases, r²SCAN+rVV10's are a median 18% off, and lie between 0.7 and 1.6 times the measured ones, which are themselves unsure by 10 to 20%.", "On 10 structures, letting one more shell of atoms move moved the bands above 1200 cm⁻¹ by a median of under 0.1% (at most 0.9%), and moved or split the lower ones by a median 0.7% (at most 7.4%). The former's intensities of over 10 km/mol changed by a median of under 1% (at most 87%).", "On 10 structures, a cutoff of 800 eV with finer grids (or on a metal a finer k-mesh and semicore shells) moved the bands above 1200 cm⁻¹ by a median 0.4% (at most 0.9%), and moved or split the lower ones by a median 0.2% (at most 2.1%). The former's intensities of over 10 km/mol changed by a median 3% (at most 25%).", "Wavenumbers are unscaled, and are for this one structure at rest, with its periodic images moving in phase. Overtones, Fermi resonances, line widths, temperature, other conformers and sites, and coupling to groups that are held are all left out."], "after_the_step": {"moving_atoms": "HfZn₈O₂Cl₄", "modes_given": "4 of 45", "bands": [{"assignment": "symmetric Hf–O stretch of O on Hf and three Zn", "at": "O122 O128", "share_percent": 54, "mixed_with": "Zn–O stretch of O on Hf and three Zn (26%)", "modes": 1, "harmonic_per_cm": {"r²SCAN+rVV10": 632, "rev-vdW-DF2": 610, "PBEsol": 614}, "normal_intensity_km_per_mol": {"r²SCAN+rVV10": 50, "rev-vdW-DF2": 47, "PBEsol": 45}, "in_plane_intensity_km_per_mol": {"PBEsol": 240}, "bond_Å": {"r²SCAN+rVV10": 2.013, "rev-vdW-DF2": 2.022, "PBEsol": 2.018}, "force_constant_eV_per_Å2": 11.7}, {"assignment": "antisymmetric Hf–O stretch of O on Hf and three Zn", "at": "O122 O128", "share_percent": 54, "mixed_with": "Zn–O stretch of O on Hf and three Zn (18%)", "coupling_percent": 4, "modes": 1, "harmonic_per_cm": {"r²SCAN+rVV10": 539, "rev-vdW-DF2": 519, "PBEsol": 526}, "normal_intensity_km_per_mol": {"r²SCAN+rVV10": 0.6, "rev-vdW-DF2": 0.2, "PBEsol": 0.3}, "in_plane_intensity_km_per_mol": {"PBEsol": 990}, "bond_Å": {"r²SCAN+rVV10": 2.017, "rev-vdW-DF2": 2.026, "PBEsol": 2.022}, "force_constant_eV_per_Å2": 11.4}, {"assignment": "Zn–O stretch of O on Hf and three Zn", "at": "O128", "share_percent": 38, "mixed_with": "motion of the slab's own bonds (36%)", "coupling_percent": 5, "modes": 1, "harmonic_per_cm": {"r²SCAN+rVV10": 449, "rev-vdW-DF2": 435, "PBEsol": 438}, "normal_intensity_km_per_mol": {"r²SCAN+rVV10": 0.2, "rev-vdW-DF2": 0.1, "PBEsol": 0.0}, "in_plane_intensity_km_per_mol": {"PBEsol": 380}, "bond_Å": {"r²SCAN+rVV10": 2.08, "rev-vdW-DF2": 2.097, "PBEsol": 2.085}, "force_constant_eV_per_Å2": 1.5}, {"assignment": "Hf–Cl stretch of Cl on Hf", "at": "Cl132", "share_percent": 75, "mixed_with": "antisymmetric Zn–O stretch of O on Hf and three Zn (16%)", "coupling_percent": 6, "modes": 1, "harmonic_per_cm": {"r²SCAN+rVV10": 382, "rev-vdW-DF2": 373, "PBEsol": 381}, "normal_intensity_km_per_mol": {"r²SCAN+rVV10": 8.3, "rev-vdW-DF2": 8.5, "PBEsol": 8.8}, "in_plane_intensity_km_per_mol": {"PBEsol": 51}, "bond_Å": {"r²SCAN+rVV10": 2.328, "rev-vdW-DF2": 2.33, "PBEsol": 2.315}, "force_constant_eV_per_Å2": 14.1}], "strongest_left_out_for_their_coupling": ["antisymmetric Zn–O stretch of O on Hf and three Zn", "Zn–O stretch of O on Hf and three Zn", "symmetric Zn–Cl stretch of Cl on two Zn"], "agreement": "rev-vdW-DF2's wavenumbers lie a mean 3.2% below r²SCAN+rVV10's, and it agrees on the order of 5 of 5 pairs of bands 20 to 200 cm⁻¹ apart. PBEsol's wavenumbers lie a mean 2.0% below r²SCAN+rVV10's, and it agrees on the order of 5 of 5 pairs of bands 20 to 200 cm⁻¹ apart.", "positions_Å": "Zn98 0.05 10.49 12.70; Zn100 3.20 10.35 13.28; Zn104 -3.24 10.45 13.26; Zn113 1.67 13.14 14.09; Zn114 1.74 7.73 14.15; Zn116 4.70 7.86 14.13; Zn119 -1.63 13.19 14.08; Zn120 -1.57 7.90 13.77; O122 1.37 9.80 14.10; O128 -1.41 9.84 14.05; Hf129 -0.02 10.42 15.41; Cl130 1.66 12.07 16.21; Cl131 3.15 7.50 15.94; Cl132 -0.23 8.59 16.84; Cl133 -1.71 12.10 16.17"}, "notes": ["No bands were calculated before the step, where the reacting site has only bare atoms."], "run_times": ["r²SCAN+rVV10 relaxation in VASP, after a rough warm-up in PBEsol (133 atoms): 7,528 s on 32 vCPUs (Intel Xeon).", "r²SCAN+rVV10 force constants and dipole derivatives by finite differences in VASP, after a rough warm-up in PBEsol, 8 runs (133 atoms): 3,434 to 10,313 s each on 32 vCPUs (AMD EPYC).", "rev-vdW-DF2 relaxation in VASP, after a rough warm-up in PBEsol (133 atoms): 3,332 s on 32 vCPUs (AMD EPYC).", "rev-vdW-DF2 force constants and dipole derivatives by finite differences in VASP, after a rough warm-up in PBEsol, 4 runs (133 atoms): 4,518 to 8,498 s each on 32 vCPUs (AMD EPYC, Intel Xeon).", "PBEsol relaxation in VASP, after a rough warm-up in PBEsol (133 atoms): 1,545 s on 32 vCPUs (AMD EPYC).", "PBEsol force constants and dipole derivatives by finite differences in VASP, after a rough warm-up in PBEsol, 2 runs (133 atoms): 6,477 to 8,790 s each on 32 vCPUs (AMD EPYC).", "PBEsol Born charges by perturbation theory in VASP, after a rough warm-up in PBEsol (133 atoms): 14,136 s on 32 vCPUs (AMD EPYC)."]}